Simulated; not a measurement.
{"title": "A matched pair for the selective deposition of Mo: MoCl₅, with PhCOOH as the inhibitor, on TiN(100) and on Al₂O₃", "precursor": "MoCl₅ [molybdenum pentachloride]", "inhibitor": "PhCOOH [benzoic acid]", "series": ["Selective deposition: MoCl₅ [molybdenum pentachloride], after each inhibitor, on two surfaces. The first is bare TiN(100), and the second is amorphous Al₂O₃ with 7.2 OH per nm²"], "method": "Plane-wave PAW DFT, on periodic slabs. Learned potentials quenched any glass and proposed the poses and paths, and r²SCAN+rVV10 refined the lowest, so it gives the structures, bond lengths and charges. The other functionals' energies are single points on those structures, with hybrids only where the slab has a gap. A lower pose or path may exist, and only a few sorts of first reaction were searched. On a layer those were up to three sorts at what is left of the surface, and one attack on the inhibitor.", "known_errors": "Such calculations failed our test of whether they predict a measured selectivity. A kinetic rule, which we fixed beforehand, turned their energies into a call of growth on one surface, on the other, or with no selectivity. It was right for 22 of 50 published cases (44%), where always saying “no selectivity” is right for 25. Of the 25 selective cases it got 6 and had 3 backwards, and it called 9 of the other 25 selective. Where all the functionals agreed it was right for 19 of 38. On 24 further cases it got 11, as does that same guess. This tests the slabs, the energies and that rule together, and says nothing of any one energy's accuracy. The simpler comparisons of rates that are given here weren't tested themselves, and neither they nor the methods' agreement should be read as a forecast of whether or where a film grows. Each surface is one small, ideal patch, which is taken to stay as it is. A rate is that of the most reactive site that was found, however scarce, so a face with few such sites can seem as reactive as one with many. Steps, grain boundaries, dirt, later reactions, the precursor's decomposition in the gas and the growth of nuclei are left out, so a ratio of first steps' rates isn't a film's selectivity. This method's transition states missed our check against measurements: r²SCAN+rVV10 put 18 of 19, mostly of small molecules on silicon and metals, lower against the gas than experiments do, and was off by 0.38 eV on average (76% of their mean size, or 3.7 decades in a rate at 250 °C), and rev-vdW-DF2 by 0.30 eV (59%). A second check judged r²SCAN+rVV10's mean errors by pass marks that we fixed beforehand. Its measurements are mostly of small molecules, and its desorptions mostly of weakly bound ones, near 200 K. The 55 free-energy barriers to desorption from metals were 22% off, mostly too high, which passes, but is no better than guessing one value for all (rev-vdW-DF2 was 30% off, mostly too low, and misses). Without Au and Ag r²SCAN+rVV10's error is 32%, which would miss. The 31 on bare oxides and graphite were 18% off, which passes (rev-vdW-DF2 was 29% off, and misses). The 20 prefactors of desorption were 1.5 decades off, mostly too high, which only just passes, but is no better than guessing one value for all. The 16 free-energy barriers to a first reaction on metals were 26% off, mostly too low, which misses (rev-vdW-DF2 was 26% off, mostly too low, and misses). The 14 free-energy barriers to a layer's decomposition on metals were 51% off, mostly too high, which misses, and is no better than guessing one value for all (rev-vdW-DF2 was 50% off, and misses). The worst was four times too high, in a perfect layer that left its fragments no free site, and 3 more layers gave no value. The 10 chances that a precursor reacts at a collision were 4.2 decades off, too high in 8, which misses, and is no better than guessing one value for all (rev-vdW-DF2 was 4.0 decades off, too high in 8, and misses). About half of those references are our estimates from the dose that saturates a face, whereas the calculation is for its best site. The 12 chances that H₂ or CH₄ reacts at a collision with a metal were 1.6 decades off, too high in 12, which passes (rev-vdW-DF2 was 1.0 decades off, too high in 10, and passes). The 43 full layers' densities were 27% off, which misses. On metals the outcome was right for 42 of 43 molecules that react on heating, and 18 of 27 that leave whole, which misses. Another 5 of its slowest cases hadn't ended. No rate was checked for a precursor of Mo, Ru or Hf, on a native oxide, or for any precursor on a layer. The Al₂O₃ slab isn't in its lowest form. The values here count from the slab as it was prepared, unless they say otherwise.", "definitions": "Energies are electronic ones, in eV, with no zero-point term. A binding energy, a top and a reaction energy count from the surface and the molecule apart, and are negative where they lie lower. A reaction's top is its highest saddle, or what stands in for one, and its products may lie higher still. Its barrier is that top above the whole molecule's bound state, as it's given. No barrier was searched between that state and the gas or a path's start, so the desorption barrier is taken as the binding's size. A reaction's values are those of the site where its path was followed, and its product may lie lower at another. A table of the fastest reaction's rates takes each method's own fastest at each temperature. But on a layer each reaction's way in from the gas was followed too, and gives the top where it's the harder step. A layer's loss counts from the intact layer, with any co-reactant apart. It's that of one of the better-held molecules, so a weaker one may go sooner, and the last ones later. A method that has no value for it is given r²SCAN+rVV10's in the fates. Those and the uptakes are a freshly dosed layer's, before any co-reactant. A star marks what is bound to the surface, and ·H a molecule or ligand that has taken up a hydrogen.", "rates": {"about": "Rates are by transition-state theory, from each named method's energies on r²SCAN+rVV10's structures, with a value for each temperature. The spread is the range of the methods' logarithms. rev-vdW-DF2 and optB88-vdW are close kin, so their agreement shows little. Gases are ideal, with their translation, rigid rotation, symmetry number and spin. Calculated vibrations are r²SCAN+rVV10's harmonic ones, of the whole molecule and of the surface's light atoms that it engages. A small imaginary one counts as real, and any under 50 cm⁻¹ is raised to that. Vibrations from the clean face are r²SCAN+rVV10's harmonic ones for the same sort of state without the inhibitor, so they leave out any entropy that crowding takes. Estimated vibrations come from a rule of ours, which turns a gas's rigid motions into soft vibrations and is fitted to calculated ones, so their prefactors are only typical ones. On 919 calculated states, most of them outside that fit, it misses the free energy's thermal part by 12% on average (about 13-fold in a rate at 280 °C), and by far more with bulky ligands, so it's shifted to match a like calculated state where there is one. Every site is taken to cover 0.2 nm², to match the calculated one, to ignore its neighbours and to trap each molecule that strikes it while it's empty. Desorption follows from that by detailed balance. “At once” marks a constant over kT/h, about 10¹³ s⁻¹, where this theory fails and no spread is given. A reaction's rate is how fast an unreacted site is converted for good, if that were its only reaction. A product can fall back until its by-product leaves, or until a further step uses it up, which is assumed to take a second. Only the time that a site spends unreacted is counted, so a rate can exceed that step's. A layer's group that leaves as a molecule counts as lost only once it's in the gas. An H atom that splits off an arriving molecule on a metal is assumed not to return. The rate includes the wait for a molecule, so it can't exceed the collisions, and methods that all reach that limit may still differ on the barrier. Tunnelling, other conformers and a weakly bound molecule's free gliding are left out, so the spread isn't the whole error. These are single steps on an ideal face, and not rates of growth.", "celsius": [250, 400, 550], "pressures_Pa": {"precursor": 10, "inhibitor": 100}}, "surfaces": {"TiN(100)": {"is": "bare TiN(100)", "work_function_eV": {"r²SCAN+rVV10": 2.79}}, "Al₂O₃": {"is": "amorphous Al₂O₃ with 7.2 OH per nm²", "note": "This is one patch of 1.1 nm² of one glass, whose sites differ from each other and from other patches'.", "its_form_here": "These are the values of another form of the surface, 0.15 eV below the prepared one in r²SCAN+rVV10, to which it relaxed once a molecule was taken off.", "slab's_band_edges_from_the_vacuum_eV": {"r²SCAN+rVV10": {"highest_filled": -6.02, "lowest_empty": -1.62}, "HSE06-D3(BJ)": {"highest_filled": -6.81, "lowest_empty": -1.44}}}}, "precursor_on_the_clean_surfaces": {"TiN(100)": {"cell": "1.16 nm², 104 atoms before the gas, 3×3 k-points and 510 eV", "whole_molecule": {"held_by": "4 bonds between its Cl and the face's Ti and 1 bond between its Mo and the face's N", "shortest_distances_Å": {"its Cl to the face's Ti": 2.42, "its Mo to the face's N": 2.23}, "its_most_stretched_bond": "Mo–Cl, by 10%", "bader_charge_of_the_bound_molecule_e": -1.43, "binding_energy_eV": {"r²SCAN+rVV10": -6.57, "rev-vdW-DF2": -5.69, "optB88-vdW": -5.89, "spread": "0.88 eV (13%)"}, "vibrations": "calculated", "desorption": {"log10_prefactor_per_second_at_400_C": 18.9, "log10_rate_constant_per_second": {"r²SCAN+rVV10": [-43.1, -29.3, -20.5], "rev-vdW-DF2": [-34.6, -22.7, -15.1], "optB88-vdW": [-36.6, -24.2, -16.4], "spread": [8.5, 6.6, 5.4]}}}, "fastest_reaction_by_r²SCAN+rVV10_at_400_C": {"equation": "MoCl₅ → MoCl₄* + Cl*", "doubts": ["Some of these results are doubtful; see the notes after them."], "sort": "scission of its Mo–Cl bond", "lengths_at_its_top_Å": {"Mo–Cl, parting": 3.46}, "bader_charge_of_the_gas's_atoms_at_its_end_e": -1.78, "reaction_energy_eV": {"r²SCAN+rVV10": -6.79, "rev-vdW-DF2": -5.97, "optB88-vdW": -6.19, "spread": "0.82 eV (12%)"}, "vibrations": "calculated", "log10_prefactor_per_second_at_400_C": 12.8, "notes_on_the_results": {"doubts": ["By r²SCAN+rVV10 at 400 °C its product mostly falls back, so its rate rests on the assumed further step, and would be higher if that is quicker."]}}}}, "inhibitor_on_the_clean_surfaces": {"TiN(100)": {"cell": "1.16 nm², 104 atoms before the gas, 3×3 k-points and 540 eV", "whole_molecule": {"held_by": "2 bonds between its O and the face's Ti", "shortest_distances_Å": {"its O to the face's Ti": 2.11}, "its_most_stretched_bond": "O–C, by 5%", "bader_charge_of_the_bound_molecule_e": -0.74, "binding_energy_eV": {"r²SCAN+rVV10": -1.88, "rev-vdW-DF2": -1.44, "optB88-vdW": -1.65, "spread": "0.44 eV (23%)"}, "vibrations": "calculated", "desorption": {"log10_prefactor_per_second_at_400_C": 18.3, "log10_rate_constant_per_second": {"r²SCAN+rVV10": [0.8, 4.7, 7.2], "rev-vdW-DF2": [5.1, 8.1, 9.9], "optB88-vdW": [3.1, 6.5, 8.6], "spread": [4.3, 3.4, 2.7]}}}, "fastest_reaction_by_r²SCAN+rVV10_at_400_C": {"equation": "PhCOOH → C₇H₅O₂* + H*, by O–H scission, with the H going to the face's N", "doubts": ["Some of these results are doubtful; see the notes after them."], "sort": "scission of its O–H bond at the face's N", "lengths_at_its_top_Å": {"O–H, parting": 1.17, "H–N, forming": 1.39}, "bader_charge_of_the_gas's_atoms_at_its_end_e": -0.5, "reaction_energy_eV": {"r²SCAN+rVV10": -2.22, "rev-vdW-DF2": -1.81, "optB88-vdW": -2.01, "spread": "0.41 eV (18%)"}, "vibrations": "calculated", "log10_prefactor_per_second_at_400_C": 12.9, "notes_on_the_results": {"doubts": ["By r²SCAN+rVV10 at 400 °C its H could return within a second, so its rate holds only if that H is carried off."]}}}, "Al₂O₃": {"cell": "1.11 nm², 111 atoms before the gas, 1×1 k-points and 540 eV", "doubts": ["Some of these results are doubtful; see the notes after them."], "whole_molecule": {"held_by": "1 bond between its O and the face's Al and 1 hydrogen bond between its H and the face's O", "shortest_distances_Å": {"its O to the face's Al": 1.89, "its H to the face's O": 1.37}, "its_most_stretched_bond": "O–H, by 14%", "bader_charge_of_the_bound_molecule_e": -0.08, "binding_energy_eV": {"r²SCAN+rVV10": -1.67, "rev-vdW-DF2": -1.47, "optB88-vdW": -1.62, "HSE06-D3(BJ)": -1.62, "ωB97M-V": -1.61, "spread": "0.20 eV (12%)"}, "vibrations": "calculated", "desorption": {"log10_prefactor_per_second_at_400_C": 18.7, "log10_rate_constant_per_second": {"r²SCAN+rVV10": [3.3, 6.8, 8.9], "rev-vdW-DF2": [8.3, 10.2], "optB88-vdW": [3.8, 7.1, 9.2], "HSE06-D3(BJ)": [3.8, 7.2, 9.2], "ωB97M-V": [3.9, 7.3, 9.3]}}}, "fastest_reaction_by_r²SCAN+rVV10_at_400_C": {"equation": "OH* + PhCOOH → C₇H₅O₂* + H₂O", "doubts": ["Some of these results are doubtful; see the notes after them."], "sort": "condensation of its O–H with the face's O–H group", "lengths_at_its_top_Å": {"O–H, parting": 1.03, "H–O, forming": 1.53, "Al–O, forming": 2.58}, "reaction_energy_with_the_by_product_in_the_gas_eV": {"r²SCAN+rVV10": -0.8, "rev-vdW-DF2": -0.65, "optB88-vdW": -0.83, "HSE06-D3(BJ)": -0.92, "ωB97M-V": -0.87, "spread": "0.27 eV (34%)"}, "the_same_with_the_product_settled_to_a_lower_form_which_the_rates_do_not_use_eV": {"r²SCAN+rVV10": -0.95, "rev-vdW-DF2": -0.78, "optB88-vdW": -0.92, "HSE06-D3(BJ)": -0.97, "ωB97M-V": -1.05, "spread": "0.27 eV (28%)"}, "desorption_barrier_of_the_by_product_eV": {"r²SCAN+rVV10": 0.47, "rev-vdW-DF2": 0.42, "optB88-vdW": 0.43, "HSE06-D3(BJ)": 0.32, "ωB97M-V": 0.34, "spread": "0.15 eV (32%)"}, "vibrations": "calculated and estimated", "log10_prefactor_per_second_at_400_C": 13.7, "notes_on_the_results": {"doubts": ["Its top has no imaginary vibration among the atoms that were moved, so it's very flat, or needs more of the face to move.", "A path with a saddle 0.10 eV lower was passed over, for its poorer product or its other stages."]}}, "other_reactions": [{"equation": "PhCOOH → C₇H₅O₂* + H*, by O–H scission", "doubts": ["Some of these results are doubtful; see the notes after them."], "r²SCAN+rVV10": {"reaction_energy_eV": -1.73}, "notes_on_the_results": {"doubts": ["At 400 °C its product mostly falls back.", "Its reaction energy is that of a lower form of the product, to which no way was calculated."]}}], "notes_on_the_results": {"doubts": ["One of the face's protons moved to, or well towards, another atom under the bound molecule. The binding includes that, and no barrier to it was searched for."]}}}, "inhibitor_layers": {"TiN(100)": {"form": "a layer of C₇H₅O₂ from PhCOOH, held by O–Ti bonds (PhCOOH → C₇H₅O₂* + ½ H₂)", "doubts": ["Some of these results are doubtful; see the notes after them."], "molecules_in_the_cell": 10, "molecules_per_nm2": 5.6, "height_Å": 7.9, "bonds_to_the_face": {"O–Ti": {"for_each_molecule": 2.0, "mean_Å": 2.05}}, "share_of_the_face_hidden_from_above": 0.98, "widest_opening_from_above_Å": 0.6, "widest_opening_with_one_missing_Å": 0.8, "energy_of_adding_the_first_eV": {"r²SCAN+rVV10": -2.67, "rev-vdW-DF2": -2.25, "optB88-vdW": -2.5, "spread": "0.42 eV (16%)"}, "loss_by_heat": {"equation": "C₇H₅O₂* → C₇H₅O* + O*", "doubts": ["An acid's layer on a metal may also decompose by C–H scission, which wasn't searched, and so may go far sooner than this.", "Some of these results are doubtful; see the notes after them."], "reaction_energy_eV": {"r²SCAN+rVV10": 2.36, "rev-vdW-DF2": 2.45, "optB88-vdW": 2.3, "spread": "0.15 eV (6%)"}, "vibrations": "calculated and estimated", "log10_rate_of_crossing_its_top_per_molecule_per_second": {"r²SCAN+rVV10": [-12.6, -6.8, -3.2], "rev-vdW-DF2": [-13.0, -7.1, -3.4], "optB88-vdW": [-11.9, -6.3, -2.7], "spread": [1.1, 0.8, 0.7]}, "notes_on_the_results": {"doubts": ["By r²SCAN+rVV10 at 400 °C its product mostly falls back, so its rate of crossing is an upper limit on its decomposing by this path.", "In C₇H₅O₂* → C₇H₅O* + O* nothing was followed to the gas. Its products lie where the path ended, which may be far above their lowest places. So the molecule may decompose nearly as fast as it crosses that top."]}}, "notes_on_the_results": {"doubts": ["The program warned of the cell with 2 molecules (density in vacuum).", "The program warned of the cell with 3 molecules (density in vacuum).", "The program warned of the cell with 4 molecules (density in vacuum).", "The program warned of the cell with 6 molecules (density in vacuum).", "The program warned of the cell with 7 molecules (density in vacuum).", "The program warned of the cell with 8 molecules (density in vacuum).", "The program warned of the cell with 9 molecules (density in vacuum).", "The program warned of the cell with 10 molecules (density in vacuum).", "The program warned of the cell with 11 molecules (density in vacuum).", "The program warned of the layer with a hole (density in vacuum)."]}}, "Al₂O₃": {"form": "a layer of C₇H₅O₂ from PhCOOH, held by O–Al bonds, in place of some of the face's OH (PhCOOH + OH* → C₇H₅O₂* + H₂O)", "molecules_in_the_cell": 5, "molecules_per_nm2": 4.5, "height_Å": 5.5, "bonds_to_the_face": {"O–Al": {"for_each_molecule": 2.0, "mean_Å": 1.95}}, "hydrogen_bonds": {"the face's O–H to its O": {"for_each_molecule": 0.4, "mean_Å": 1.84}}, "share_of_the_face_hidden_from_above": 0.95, "widest_opening_from_above_Å": 1.2, "widest_opening_with_one_missing_Å": 3.2, "face's_protons_left_in_the_cell": {"O–H": 3}, "energy_of_adding_the_first_eV": {"r²SCAN+rVV10": -0.94, "rev-vdW-DF2": -0.78, "optB88-vdW": -0.92, "HSE06-D3(BJ)": -0.97, "ωB97M-V": -1.05, "spread": "0.27 eV (29%)"}, "loss_by_heat": {"equation": "C₇H₅O₂* + H* → PhCOOH", "doubts": ["Some of these results are doubtful; see the notes after them."], "reaction_energy_with_the_by_product_in_the_gas_eV": {"r²SCAN+rVV10": 1.59, "rev-vdW-DF2": 1.37, "optB88-vdW": 1.7, "HSE06-D3(BJ)": 1.53, "ωB97M-V": 1.69, "spread": "0.33 eV (21%)"}, "vibrations": "calculated", "log10_rate_per_molecule_per_second": {"r²SCAN+rVV10": [1.7, 4.3, 6.0], "rev-vdW-DF2": [1.7, 4.3, 6.0], "optB88-vdW": [2.0, 4.5, 6.2], "HSE06-D3(BJ)": [1.1, 3.8, 5.6], "ωB97M-V": [2.1, 4.7, 6.3], "spread": [1.0, 0.9, 0.7]}, "notes_on_the_results": {"doubts": ["Its saddle is very loose, or another motion's.", "The layer is crowded, in that its weakest molecule gains 0.3 eV less than a lone one in r²SCAN+rVV10. Any one molecule's loss can relieve that, so a fast loss may only thin the layer."]}}}}, "precursor_on_a_full_layer": {"TiN(100)": {"cell": "1.78 nm², with 300 atoms in the slab and its layer, 2×2 k-points and a cutoff of 540 eV", "doubts": ["Some of these results are doubtful; see the notes after them."], "whole_molecule": {"held_by": "the charge that it has traded with the surface, with no bond or hydrogen bond, going by distances", "shortest_distances_Å": {"its Cl to an inhibitor's H": 2.6}, "height_of_its_Mo_above_the_undisturbed_layer's_highest_heavy_atom_Å": 3.3, "bader_charge_of_the_bound_molecule_e": -0.84, "binding_energy_eV": {"r²SCAN+rVV10": -2.13, "rev-vdW-DF2": -1.65, "optB88-vdW": -1.91, "spread": "0.48 eV (23%)"}, "vibrations": "estimated", "desorption": {"log10_prefactor_per_second_at_400_C": 16.8, "log10_rate_constant_per_second": {"r²SCAN+rVV10": [-2.3, 2.0, 4.7], "rev-vdW-DF2": [2.3, 5.6, 7.6], "optB88-vdW": [-0.2, 3.7, 6.0], "spread": [4.6, 3.6, 2.9]}}}, "note_on_the_rates": "They take the molecule to wait as the bound ion, whose coverage isn't known. An empty site's rate, which is an upper limit, has a log10 of -30.8 at 400 °C in r²SCAN+rVV10.", "notes_on_the_results": {"doubts": ["The bound precursor is partly or wholly an ion, with no bond to the face or the layer. Such ions repel, so this binding holds only for about one to a cell, and doesn't show that they would fill the sites. No hybrid checked that transfer of charge, which semilocal functionals tend to overstate."]}}, "Al₂O₃": {"note": "These take the layer as given, though r²SCAN+rVV10 doesn't show it to stay at 250 or 400 or 550 °C.", "cell": "1.11 nm², with 171 atoms in the slab and its layer, 1×1 k-points and a cutoff of 540 eV", "whole_molecule": {"held_by": "no bond or hydrogen bond, going by distances", "shortest_distances_Å": {"its Cl to an inhibitor's H": 2.8}, "height_of_its_Mo_above_the_undisturbed_layer's_highest_heavy_atom_Å": 2.5, "bader_charge_of_the_bound_molecule_e": -0.19, "binding_energy_eV": {"r²SCAN+rVV10": -0.54, "rev-vdW-DF2": -0.49, "optB88-vdW": -0.69, "HSE06-D3(BJ)": -0.5, "spread": "0.20 eV (37%)"}, "vibrations": "estimated", "desorption": {"log10_rate_constant_per_second": {"r²SCAN+rVV10": [12.7, "at once", "at once"], "rev-vdW-DF2": ["at once", "at once", "at once"], "optB88-vdW": [11.3, 12.5, 13.2], "HSE06-D3(BJ)": ["at once", "at once", "at once"]}}}}}, "precursor_on_a_layer_with_one_molecule_missing": {"TiN(100)": {"cell": "1.78 nm², with 286 atoms in the slab and its layer, 2×2 k-points and a cutoff of 540 eV", "doubts": ["Some of these results are doubtful; see the notes after them."], "not_searched": ["The products of an attack at the O that anchors the inhibitor, with a ligand going to the face's Ti didn't keep their bonds as DFT relaxed them."], "whole_molecule": {"held_by": "the charge that it has traded with the surface, with no bond or hydrogen bond, going by distances", "shortest_distances_Å": {"its Cl to an inhibitor's H": 2.7}, "height_of_its_Mo_above_the_undisturbed_layer's_highest_heavy_atom_Å": 3.2, "bader_charge_of_the_bound_molecule_e": -0.83, "binding_energy_eV": {"r²SCAN+rVV10": -2.07, "rev-vdW-DF2": -1.59, "optB88-vdW": -1.85, "spread": "0.48 eV (23%)"}, "vibrations": "estimated", "desorption": {"log10_prefactor_per_second_at_400_C": 16.8, "log10_rate_constant_per_second": {"r²SCAN+rVV10": [-1.7, 2.5, 5.1], "rev-vdW-DF2": [2.9, 6.0, 8.0], "optB88-vdW": [0.4, 4.1, 6.4], "spread": [4.6, 3.5, 2.9]}}}, "note_on_the_rates": "They take the molecule to wait as the bound ion, whose coverage isn't known. An empty site's rate, which is an upper limit, has a log10 of -10.5 at 400 °C in r²SCAN+rVV10.", "notes_on_the_results": {"doubts": ["The bound precursor is partly or wholly an ion, with no bond to the face or the layer. Such ions repel, so this binding holds only for about one to a cell, and doesn't show that they would fill the sites. No hybrid checked that transfer of charge, which semilocal functionals tend to overstate."]}}, "Al₂O₃": {"note": "These take the layer as given, though r²SCAN+rVV10 doesn't show it to stay at 250 or 400 or 550 °C.", "cell": "1.11 nm², with 159 atoms in the slab and its layer, 1×1 k-points and a cutoff of 540 eV", "whole_molecule": {"held_by": "no bond or hydrogen bond, going by distances", "shortest_distances_Å": {"its Cl to an inhibitor's C": 3.22}, "height_of_its_Mo_above_the_undisturbed_layer's_highest_heavy_atom_Å": 0.7, "bader_charge_of_the_bound_molecule_e": -0.08, "binding_energy_eV": {"r²SCAN+rVV10": -0.77, "rev-vdW-DF2": -0.69, "optB88-vdW": -0.97, "HSE06-D3(BJ)": -0.88, "spread": "0.28 eV (36%)"}, "vibrations": "estimated", "desorption": {"log10_prefactor_per_second_at_400_C": 16.5, "log10_rate_constant_per_second": {"r²SCAN+rVV10": [10.5, 11.9, 12.7], "rev-vdW-DF2": [11.2, 12.4, 13.2], "optB88-vdW": [8.6, 10.4, 11.5], "HSE06-D3(BJ)": [9.4, 11.0, 12.0], "spread": [2.6, 2.0, 1.7]}}}, "fastest_reaction_by_r²SCAN+rVV10_at_400_C": {"equation": "O–H* + MoCl₅ → O–MoCl₄* + HCl", "doubts": ["Some of these results are doubtful; see the notes after them."], "sort": "exchange of its Cl with the face's O–H", "lengths_at_its_top_Å": {"O–H, parting": 1.33, "H–Cl, forming": 1.48, "Mo–O, forming": 1.85}, "reaction_energy_with_the_by_product_in_the_gas_eV": {"r²SCAN+rVV10": -0.94, "rev-vdW-DF2": -0.8, "optB88-vdW": -1.11, "HSE06-D3(BJ)": -1.2, "spread": "0.40 eV (43%)"}, "vibrations": "calculated and from the clean face and estimated", "log10_prefactor_per_second_at_400_C": 11.3, "notes_on_the_results": {"doubts": ["Its saddle wasn't followed down to the reactants and the products.", "Other bonds changed too, or an inhibitor was pushed up, and the energies include that."]}}}}, "comparison": {"about": "These are calculated steps on ideal slabs, and no forecast of whether or where a film grows, even where the methods agree. A rule that we built on such steps called 22 of 50 published cases of selective deposition rightly (44%), where always saying “no selectivity” gets 25. What follows comes from the same states as the rates above. The precursor's uptake is how often an empty site gains it for at least a second. Where the bound molecule stays that long, every collision is assumed to count, less any that a calculated saddle before that state turns back. Otherwise it's the collisions times the chance of its likeliest reaction that leaves its central atom there. It has a range where a product can fall back or carry that atom off, or where the whole molecule, if it ignored its neighbours, would fill most sites but leaves within a second, as the further step that uses that state up takes a second or no time. Where r²SCAN+rVV10 has a by-product leave within that second, its calculated exit is the further step, and gives no range. By our own criterion the inhibitor stays where a lone molecule takes the layer's form within 100 s at 100 Pa, and then can't return to the gas within a second. A form that loses an H to a metal, or an acidic one to a bare metallic nitride's N or a metal's adsorbed O (whose hop to the metal is assumed), stays instead unless it's over 0.2 eV uphill in free energy, with that H adsorbed or gone as H₂ at 0.1 Pa, and always where we lack the H's energy. The layer is then taken to be complete, unless heat removes one of its molecules, or takes one over the top of a scission on a metal (other than a β hydrogen's), within a second, which may only thin it, and the precursor then has no rate. Nor has it where a form that wouldn't last crosses such a top, or loses one of two fragments other than H, sooner than it returns to the gas. Otherwise, where no form stays the surface is taken to be clean, though a few molecules may still break there, and where only another form does, whose layer wasn't calculated, the precursor has no rate. A layer is full by our own cut-off on what a further molecule gains, and a missing molecule's site is as it was before the inhibitor came. Further bonds, cross-links and reactions of a molecule's leftover ligands are left out, and only a few sorts of loss were searched. A form that has given off a by-product is assumed not to return, though on a hydroxylated oxide it might, by taking a neighbouring OH's proton.", "the_inhibitor's_fate": {"TiN(100)": {"note": "These leave out a possible way of decomposing, which wasn't searched.", "r²SCAN+rVV10": ["stays", "stays", "stays"], "rev-vdW-DF2": ["stays", "stays but may not fill its layer", "stays but may not fill its layer"], "optB88-vdW": ["stays", "stays", "stays"]}, "Al₂O₃": {"r²SCAN+rVV10": ["thins or decomposes", "thins or decomposes", "thins or decomposes"], "rev-vdW-DF2": ["thins or decomposes", "thins or decomposes", "thins or decomposes"], "optB88-vdW": ["thins or decomposes", "thins or decomposes", "thins or decomposes"], "HSE06-D3(BJ)": ["thins or decomposes", "thins or decomposes", "thins or decomposes"], "ωB97M-V": ["thins or decomposes", "thins or decomposes", "thins or decomposes"]}}, "log10_of_the_precursor's_uptake_on_TiN(100)_over_that_on_Al₂O₃": {"without the inhibitor": {"r²SCAN+rVV10": [0.0, 0.0, 0.0], "rev-vdW-DF2": [0.0, 0.0, 0.0], "optB88-vdW": [0.0, 0.0, 0.0], "spread": [0.0, 0.0, 0.0]}}, "at_400_C": {"the inhibitor": "By r²SCAN+rVV10, on TiN(100) the inhibitor stays, and on Al₂O₃ it thins or decomposes. On TiN(100) the layer's form lasts only if the H that it loses is carried off. On TiN(100) the layer may decompose far sooner than calculated, by a scission that wasn't searched. On TiN(100) no rate is given for the layer's loss by H₂. On Al₂O₃ heat removes a better-held molecule of the layer in very roughly 10^-4 s (C₇H₅O₂* + H* → PhCOOH, +1.6 eV). What that leaves can differ from the calculated gap.", "without the inhibitor": "By r²SCAN+rVV10, on TiN(100) the precursor binds by 6.6 eV and stays, and is assumed to be taken up at every collision, which is an upper limit, as any barrier on its way in is left out. On Al₂O₃ the precursor is taken up by reacting (O–H* + MoCl₅ → O–MoCl₄* + HCl), at about 10^4 s⁻¹. On Al₂O₃ part of that reaction's way has no calculated top, so the rate may be too high. Its calculated uptake is within tenfold on the two by all 3 methods. It's over 1 s⁻¹ on both by all 3 methods."}}}